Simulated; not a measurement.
{"formula": "BiOAt", "space_group": "P4/nmm", "property": "relaxed structure and formation energy", "method": {"name": "r²SCAN+rVV10", "program": "dft", "known_error": "On layered crystals in our tests, it missed measured formation enthalpies by 0.08 eV per atom and volumes by 1.9% on average."}, "notes": ["A learned potential took the relaxation's first steps, and DFT finished it. No distortion of lower symmetry was looked for, except any that an order of spins or orbitals brings, so the crystal may be unstable against one.", "The values with spin–orbit coupling rest on a further run, with no atom moved. All the others leave it out. In our tests on four compounds of Pb, formation energies lay 0.12 eV per atom below measured enthalpies on average without the coupling, and 0.03 below with it.", "The hull is built from a list of measured and predicted phases of these elements, in the same method. Most of those were relaxed by a learned potential and then loosely by DFT, which in a few left the potential's cell as it was.", "Our list of phases has no other structure of this formula, so none was compared.", "Nearly all the compounds of At from which the hull is built are copies of like elements' compounds, so a missing competing phase is likelier than usual.", "Spin–orbit coupling, left out unless a result names it, is strong in At. In our r²SCAN tests it raised four astatides' formation energies by 0.2 eV per At atom, lowered KAtF₄'s by as much, and narrowed the astatides' gaps by up to 0.9 eV.", "Astatine has no stable isotope, so this crystal is radioactive.", "Its two gaps alone don't show whether spin–orbit coupling has inverted the bands.", "The gap in r²SCAN+rVV10 is typically 20 to 30% too narrow, by our tests.", "With spin–orbit coupling a gap in r²SCAN+rVV10 is usually too narrow, unless the bands are inverted, so it needn't be nearer the real one than the gap without."], "values": {"formation_energy_eV_per_atom": -0.99, "energy_above_hull_meV_per_atom": 0, "band_gap_eV": 1.18, "gap_is_direct": false, "least_direct_gap_eV": 1.63, "density_g_per_cm3": 9.36, "volume_Å3_per_atom": 25.72, "magnetic_order": "none", "formation_energy_with_spin_orbit_eV_per_atom": -0.797, "band_gap_with_spin_orbit_eV": 0.44, "least_direct_gap_with_spin_orbit_eV": 0.51, "dimensions_of_bonding": 2, "is_polar": false, "nearest_neighbours_Å": {"Bi–O": 2.35, "Bi–At": 3.45}, "neighbours": {"Bi": "4 O at 2.35 Å and 4 At at 3.45 Å [BiO₄At₄ square antiprism]", "O": "4 Bi at 2.35 Å", "At": "4 Bi at 3.45 Å"}, "shortest_distances_of_other_pairs_Å": {"Bi–Bi": 3.73}, "lowest_mixture_of_other_formulas": [{"formula": "Bi4O5At2", "space_group": "P2_1", "share_of_atoms": 0.733, "formation_energy_eV_per_atom": -1.188, "structure_is_by_analogy": true}, {"formula": "BiAt3", "space_group": "R-3", "share_of_atoms": 0.267, "formation_energy_eV_per_atom": -0.355, "structure_is_by_analogy": true}], "energy_above_that_mixture_meV_per_atom": -24}, "structure": {"origin_choice": 2, "cell": {"a": 4.024, "c": 9.531}, "sites": [["Bi", "2c", 0.25, 0.25, 0.1265], ["O", "2a", 0.75, 0.25, 0], ["At", "2c", 0.25, 0.25, 0.6687]], "relaxed_in": "r²SCAN+rVV10", "before_relaxation": {"source": "a guess, made by putting other elements into another crystal's structure, with its cell estimated from like compounds, by learned potentials and a fit to DFT's volumes", "space_group": "P4/nmm", "origin_choice": 2, "cell": {"a": 4.061, "c": 9.816}, "sites": [["Bi", "2c", 0.25, 0.25, 0.1225], ["O", "2a", 0.75, 0.25, 0], ["At", "2c", 0.25, 0.25, 0.67]]}}, "notes_on_the_results": {"notes": ["Through its 4 O, Bi shares edges with 4 Bi, and corners with 4 Bi (Bi–O–Bi 118°). That count leaves out At.", "The strongest bonds, judged by their lengths, form layers, and the shortest contact between those is At–At at 4.29 Å.", "The formation energy is relative to rhombohedral Bi, O₂ molecules and solid At₂ (a calculated form, as the solid has never been made).", "The relaxed crystal is itself among the listed phases, one built by analogy with a form of BiOI.", "No moments survive from a start with parallel spins.", "The band gap is indirect, from a point near k = (0.42, 0, 0.45) to Γ. The least direct gap lies at a point near k = (0, 0, 0.33). Here k is in the reciprocal axes of the conventional cell."]}, "run_times": {"relaxation_and_ground_state": ["The learned potential PET-MAD, first guess at the structure, which DFT may not use (6 atoms): 10 s on 4 vCPUs (Intel Xeon).", "r²SCAN+rVV10 single point, 2 runs (6 atoms): 10 s (36 k-points) and 15 s (64 k-points, spin-polarised) on 4 vCPUs.", "r²SCAN+rVV10 relaxation, 2 runs (6 atoms): 80 s (64 k-points, 20 steps) and 99 s (256 k-points, 6 steps) on 4 vCPUs.", "r²SCAN+rVV10 single point with band energies, 3 runs (6 atoms, 64 k-points): from 6 s (bands at 28 k-points) to 8 s (bands at 56 k-points) on 4 vCPUs (AMD EPYC), summing to 20 s.", "r²SCAN+rVV10+SOC single point with band energies (6 atoms, 36 k-points, bands at 13 k-points): 53 s on 4 vCPUs (Intel Xeon).", "r²SCAN+rVV10+SOC single point with band energies (6 atoms, 36 k-points, with a search for the band edges over many further k-points): 78 s on 16 vCPUs (Intel Xeon).", "Together these used 40 vCPU-minutes."]}}